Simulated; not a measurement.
{"formula": "Ca3SnTe4", "space_group": "P4/mmm", "property": "quasiparticle band gap", "method": {"name": "G₀W₀ from r²SCAN, without phonons or spin–orbit coupling, but for the values that name the coupling", "program": "dft", "known_error": "In our tests on 16 semiconductors with heavy atoms, none an oxide, G₀W₀ from r²SCAN missed the measured band gap by 0.2 eV on average without spin–orbit coupling, and by 0.13 with it."}, "notes": ["For the gap with spin–orbit coupling, each band edge is moved as the coupling moves it in r²SCAN.", "The DFT code gives the quasiparticle levels, and our own scripts extrapolate them in plane waves and k-points and interpolate them onto a denser mesh of k-points."], "structure": {"cell": {"a": 4.486, "c": 12.738}, "sites": [["Ca", "1a", 0, 0, 0], ["Ca", "2h", 0.5, 0.5, 0.2498], ["Sn", "1b", 0, 0, 0.5], ["Te", "1c", 0.5, 0.5, 0], ["Te", "1d", 0.5, 0.5, 0.5], ["Te", "2g", 0, 0, 0.2499]], "relaxed_in": "r²SCAN+rVV10", "starting_structure": "a calculated one, made by putting other elements into a structure from the Materials Project or the Crystallography Open Database and relaxing it with the learned potential PET-OMat"}, "values": {"band_gap_eV": 1.11, "gap_type": "direct", "valence_top_at": "X", "conduction_bottom_at": "X", "least_direct_gap_eV": 1.11, "numerical_error_eV": 0.12, "quasiparticle_weight_at_valence_top": 0.76, "quasiparticle_weight_at_conduction_bottom": 0.76, "gap_between_the_same_states_in_r²SCAN_eV": 0.82, "gap_between_the_same_states_with_bare_exchange_eV": 4.1, "band_gap_with_spin_orbit_eV": 0.97, "least_direct_gap_with_spin_orbit_eV": 0.97}, "ground_state": {"method": "r²SCAN+rVV10", "program": "dft", "energy_above_hull_meV_per_atom": 12, "band_gap_eV": 0.8, "band_gap_with_spin_orbit_eV": 0.66, "magnetic_order": "none"}, "notes_on_the_results": {"notes": ["G₀W₀ starts from r²SCAN without rVV10, whose gap on this structure is 0.82 eV.", "On 72 k-points, with the screening and the empty bands cut off at 100 eV, G₀W₀'s gap is an unconverged 1.00 eV. Extrapolating the mesh, from 36 and 72 points, changes that by +0.01 eV. Extrapolating the basis, by runs with harder PAW files and cutoffs of up to 260 eV on a coarser mesh, and by a remainder that is fitted to higher cutoffs in small cells, changes it by +0.09 eV. An edge lies between the mesh's points, where the correction is interpolated. The numerical error is about ±0.12 eV, mostly from interpolating between the mesh's k-points."]}, "run_times": {"this_property": ["G₀W₀@r²SCAN quasiparticle energies with their ground state, 3 runs (8 atoms): from 20 s (72 k-points, 636 bands, 100 eV screening cutoff) to 39 s (4 k-points, 2,498 bands, 260 eV screening cutoff) on 16 vCPUs (AMD EPYC), summing to 84 s.", "G₀W₀@r²SCAN quasiparticle energies with their ground state, 3 runs (8 atoms, 4 k-points): from 7 s (636 bands, 100 eV screening cutoff) to 27 s (1,292 bands, 165 eV screening cutoff) on 4 vCPUs (AMD EPYC), summing to 46 s.", "r²SCAN+rVV10 single point with band energies, 2 runs (8 atoms, 100 k-points): 4 s (bands at 1 k-point) and 6 s (bands at 15 k-points) on 4 vCPUs (AMD EPYC).", "r²SCAN single point, 2 runs (8 atoms): 7 s (32 k-points) and 12 s (144 k-points) on 4 vCPUs (AMD EPYC).", "r²SCAN single point with band energies, 2 runs (8 atoms, 100 k-points): 11 s (bands at 4 k-points) and 20 s (bands at 69 k-points) on 4 vCPUs (AMD EPYC).", "r²SCAN+SOC single point with band energies (8 atoms, 72 k-points, with a search for the band edges over many further k-points): 30 s on 16 vCPUs (Intel Xeon).", "r²SCAN single point with band energies (8 atoms, 100 k-points, bands at 1 k-point): 4 s on 4 vCPUs (AMD EPYC).", "Together these used 38 vCPU-minutes."]}}